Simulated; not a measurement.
{"formula": "ScFe3Ge2", "space_group": "P6_3/mmc", "property": "Bader charges", "method": {"name": "r²SCAN, with Bader's analysis of the density", "program": "our DFT code", "known_error": "In our tests on over 100 crystals, our DFT code's and VASP's mean charges of an element differed by 0.01 e in the median, and by about 0.3 e at most, in perchlorates, where our DFT code's match a calculation with all the electrons."}, "notes": ["Sites are numbered by element in the order of the structure's list, and are given only where an element's atoms differ by 0.05 e or more.", "A Bader charge is not an oxidation state: in a salt it's usually smaller, and in an alloy it also counts how the atoms share the space.", "Our own script averages the atoms' charges, and gives any maximum of the density on a bond between two like atoms of a non-metal or metalloid to those atoms.", "Electrons between the atoms, as in an electride, count as an atom's unless the density has a maximum there.", "The remaining notes are on the crystal's structure and ground state.", "r²SCAN puts the magnetic metals Cr, Fe and Co too low in energy beside many of their compounds, so one that has been made can seem unstable, most of all where that element is among its competing phases.", "r²SCAN can give a metal moments that are too large, or that the real one lacks, and can choose the wrong order."], "caution": "The crystal's structure or ground state is in some doubt; see the notes after the results.", "values": {"mean_charges_e": {"Sc": 1.56, "Fe": 0.05, "Ge": -0.85}, "charges_of_unlike_sites_e": {"Fe1": 0.25, "Fe2": -0.05}, "mean_basin_volumes_Å3": {"Sc": 11.7, "Fe": 12.5, "Ge": 19.6}}, "structure": {"cell": {"a": 3.993, "c": 12.822}, "sites": [["Sc", "2b", 0, 0, 0.25], ["Fe", "2a", 0, 0, 0], ["Fe", "4f", "1/3", "2/3", 0.072], ["Ge", "4f", "1/3", "2/3", 0.6217]], "relaxed_in": "r²SCAN", "starting_structure": "a calculated one from the Alexandria database"}, "ground_state": {"method": "r²SCAN", "program": "our DFT code", "energy_above_hull_meV_per_atom": 42, "magnetic_order": "ferromagnetic", "kind_of_order_is_decided_in_this_method": false}, "notes_on_the_results": {"notes": ["The remaining notes are on the crystal's structure and ground state.", "The magnetic order is undecided, since the lowest states are too close to rank with confidence."]}, "run_times": {"this_property": ["Our DFT code, r²SCAN single point with Bader charges (12 atoms, 588 k-points, spin-polarised): 28 s on 16 vCPUs (AMD EPYC)."]}}